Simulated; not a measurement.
{"formula": "RhSbSe", "space_group": "P2_13", "property": "point defect", "of": {"defect": "I on Se's site"}, "method": {"name": "r²SCAN supercell at one k-point, searched from several starting structures in PBEsol, corrected for its size, and set against HSE06's band edges", "program": "VASP 6.6.1, with our DFT code for the band edges and the permittivity, and pydefect 0.10.1 for the correction", "known_error": "Twenty donors' levels were 0.15 eV from measured ones on average, but the seven deeper than 0.1 eV were 0.4 off and the worst 1.4; formation energies were 0.5 eV off for Schottky and Frenkel pairs, nearly all in halides, and a like calculation of neutral oxygen vacancies was 0.8 eV off."}, "notes": ["Charges from +1 to −1 were calculated, in a supercell of 48 atoms whose images lie 10.8 Å apart. There, at one mean-value k-point, away from Γ, VASP relaxed ten defect structures with PBEsol, and then, with r²SCAN, the best at each charge that the defect held. A relaxation stops, often at its first step in the second functional, once it is predicted to gain under 4 meV more in the first or 8 meV in the second, and that gain is counted. One that runs out of steps may have up to 50 meV left. The size correction (after Kumagai and Oba) uses a static permittivity of 25.", "I₂ is taken as no richer than at 1000 K and 1 bar, and all else is at 0 K.", "Only the nearest neighbours are listed, so longer bonds may be left out."], "caution": "Some of these results are doubtful; see the notes after them.", "values": {"host_band_gap_eV": 1.19, "stable_charges": [1, 0], "further_charges_may_be_stable": true, "transition_levels": [{"charges": "+1/0", "above_valence_band_eV": 1.14, "below_conduction_band_eV": 0.05, "kind": "shallow donor"}], "formation_energy_with_fermi_level_at_valence_band_top_eV": {"+1": 0.95, "0": 2.09}, "formation_energy_with_fermi_level_in_mid_gap_eV": 1.55, "growth_for_these_energies": {"favours_the_defect": "most", "chemical_potentials_from_elements_at_0_K_eV": {"I": -1.06, "Se": -0.86}, "in_equilibrium_with": ["I₂ gas at 1000 K and 1 bar", "solid RhSb from the Materials Project"]}}, "structure": {"cell": {"a": 6.224}, "sites": [["Rh", "4a", 0.2539, 0.2539, 0.2539], ["Sb", "4a", 0.6271, 0.6271, 0.6271], ["Se", "4a", 0.8713, 0.8713, 0.8713]], "relaxed_in": "r²SCAN", "starting_structure": "a calculated one from the Materials Project"}, "ground_state": {"method": "r²SCAN", "program": "our DFT code", "energy_above_hull_meV_per_atom": 0, "magnetic_order": "none"}, "notes_on_the_results": {"notes": ["Aligned by the mean electrostatic potential, HSE06's valence-band top lies 0.24 eV below r²SCAN's, and its conduction-band bottom 0.07 eV above r²SCAN's, whose gap is 0.89 eV with the supercell's settings. These values leave out spin–orbit coupling, which narrows the ground state's gap by 0.05 eV. Unless it is said below, a deep level stays put while those edges move, so its depth changes by that edge's shift.", "The level (+1/0) is shallow: no deeper state of its electron was found by a search that began in PBEsol, and a hydrogen-like model with a calculated band mass of 2.3 free-electron masses binds it by roughly 0.051 eV.", "At a charge of +1, it has 3 Rh at 2.63 Å and 1 Sb at 2.85 Å, where Se had 3 Rh at 2.57 Å and 1 Sb at 2.63 Å.", "This method can miss carriers that trap themselves on low-spin Co in its oxides, so it may miss one on Rh here, and a shallow level may in truth be deep. At a charge of −1 the extra electrons spread widely from each of the search's usual starting structures that settled in PBEsol, whose conduction band lies too low. So four distorted starting structures were relaxed again at a k-point where that band lies 0.12 eV higher. None gave a settled structure with those electrons localised in the gap. A DX centre isn't ruled out.", "The remaining notes are on the crystal's structure and ground state.", "Without spin–orbit coupling, a narrow gap in r²SCAN of a compound of Sb, Te, Hg or Tl can be too wide as well as too narrow."]}, "run_times": {"this_property": ["Our DFT code, HSE06 single point with band energies (12 atoms, 54 k-points, bands at 5 k-points): 1.7 min on 16 vCPUs (AMD EPYC).", "Our DFT code, HSE06 single point (12 atoms, 54 k-points): 33 s on 16 vCPUs (AMD EPYC).", "Our DFT code, r²SCAN single point with band energies (12 atoms, 5×5×5 k-mesh, bands at 4 k-points): 10 s on 4 vCPUs (AMD EPYC).", "Our DFT code, r²SCAN DFPT Γ-point phonons, permittivity and Born charges with their ground state (12 atoms, 5×5×5 k-mesh, further k-points of its own for the field's response): 73 s on 16 vCPUs (AMD EPYC).", "pydefect, finite-size charge corrections, 9 runs: 2 s each on 4 vCPUs (Intel Xeon), summing to 18 s.", "Its runs, timed or not, include those on the perfect crystal, and any on an element, but not those behind its hull of competing phases."]}}